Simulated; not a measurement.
{"material": "amorphous SiO₂/largely crystalline HfO₂ with an oxide layer of 50% Sm and 50% V", "family": "dipole layers between amorphous silica and largely crystalline hafnia", "design": {"dopant": "Sm", "codopant": "V", "share": 50}, "added_cations_1e14_per_cm2": {"Sm": 3.63, "V": 3.63}, "method": "Learned potentials made this structure. NEP89 quenched the two films, and PET-MAD relaxed them, and then, with every mass set to 25 u, melted the middle of the stack at 5000 K, held it at 3200 K for 4.5 ps, cooled it to 1400 K in 9 ps and then to 100 K, and relaxed it. r²SCAN in our DFT code at 500 eV (PAW, Γ point, dipole correction) then relaxed it for up to 12 steps, towards 0.12 eV/Å. Atoms tagged 0 stayed where the potentials put them, and those tagged 2 moved as one body. The undoped stacks' and crystalline oxides' values were calculated beforehand in our DFT code, with the same PAW files. A threshold shift is the vacuum step of a blank, which is the same stack with a layer of HfO₂, less this stack's. The learned potential is poor for open 4f shells, so it melted Y in place of Sm, and only the DFT relaxation tells the two apart. There Sm is trivalent, with its 4f electrons held in the core, so their levels are left out of the gap.", "check_against_measurements": "This method missed its check: for six elements, differences between mean shifts were 0.32 V off, where 0.25 was allowed and predicting no change gives 0.44. That supports a large change's direction, and not its size. The other quantities are unchecked. No measured shift was compared for Sm. No measured shift was compared for V.", "limits": "There is no silicon channel, gate metal or fixed charge, and the layer was put at the interface by hand. The potentials have no explicit long-range electrostatics. PET-MAD's energies favour large dipoles more than r²SCAN's do, so it probably exaggerates differences between layers. The slab's free faces can set its gap. The melt's height is fixed by an assumed volume for each oxide, which the added thickness mostly repeats.", "note": "This is one small glass. Its step scatters from glass to glass by 0.6 to 1.2 V, depending on the layer, so only the mean of many is a prediction. A state's shares are as our DFT code divides it among the atoms, and another division would give other shares.", "caution": "Some of these results are doubtful; see the notes after them.", "zero_of_the_shifts": "The blank only adds HfO₂ to HfO₂, which should shift nothing, yet its vacuum step lies 0.26 ± 0.05 V from that of the stack with no layer, for an unknown cause. So the zero of these shifts is unsure by about that much, and those from the blank were mostly more negative than the measured ones. This layer's mean shift is negative from the blank and positive from the stack with no layer, so the calculation doesn't show which way it moves a threshold.", "threshold_shift_of_all_cells_V": {"mean": -0.241, "standard_error": 0.066, "cells": 127, "mean_from_the_stack_with_no_layer": 0.026}, "r2SCAN": {"vacuum_step_hafnia_less_silica_eV": -1.602, "slab_gap_eV": 2.844, "highest_filled_state_shares": {"O": 0.95, "Si": 0.0, "Hf": 0.05, "Sm": 0.01, "V": 0.0}, "lowest_empty_state_shares": {"O": 0.27, "Si": 0.0, "Hf": 0.02, "Sm": 0.01, "V": 0.71}, "threshold_shift_V": -0.239, "largest_force_left_eV_per_angstrom": 0.051, "dopants": {"Sm": {"effective_coordination_number": 5.72, "oxygen_bond_angstrom": 2.325, "share_of_its_oxygens_on_Si": 0.14, "share_of_its_oxygens_on_Hf": 0.76}, "V": {"effective_coordination_number": 3.45, "oxygen_bond_angstrom": 1.705, "share_of_its_oxygens_on_Si": 0.0, "share_of_its_oxygens_on_Hf": 0.5}}, "Si_O_Si_bridges": 46, "oxygens_on_one_Si": 4, "O_O_bonds": 0}, "structure_from_the_learned_potentials": {"cell_angstrom": [10.5, 10.5, 30.0], "elements": "O Si O Si O O Si Si O Si O Si O O O O Si O O O O Si Si O O O Si O O O O O Si O O O O Si O O O O Si O O Si Si Si O O O Si O O Si O O O O O O Si Si O O O O O Si Si Si Si O Hf O O Hf O O O Hf Hf O O O Hf O Hf O Hf O O Hf O O O O Hf O O O O O Hf Hf O O Hf Hf O O Hf Hf O Hf O O Hf O O O O O O O O Hf O Hf O Hf O O O O O O Hf O O O Hf Hf Hf Sm O V O O O O O Sm O O O O O O O Sm V O V O V Sm O", "tags": "001110000111110001010111100110010101011101101011111100110110000000000011112222222112121111212222121111112121222222222121111222211122121211112111111111111111111111111111", "positions_angstrom": [[10.264, 2.8, 5.564], [2.263, 7.018, 7.108], [7.299, 7.369, 16.754], [7.66, 0.501, 12.138], [4.394, 6.014, 11.935], [3.798, 2.827, 8.353], [10.419, 5.594, 7.604], [8.931, 3.667, 6.073], [3.517, 6.931, 6.105], [5.175, 6.761, 13.145], [5.261, 1.714, 10.168], [3.781, 2.365, 9.89], [8.237, 4.558, 11.696], [5.011, 9.731, 10.95], [2.628, 7.058, 8.689], [5.298, 7.05, 7.929], [6.586, 6.3, 8.521], [9.162, 0.17, 12.682], [7.691, 7.498, 8.586], [8.559, 6.971, 10.951], [1.378, 5.684, 6.925], [0.03, 1.028, 12.34], [5.003, 9.819, 12.575], [8.948, 2.603, 10.0], [0.49, 0.394, 10.939], [4.754, 1.205, 6.412], [3.985, 2.627, 6.749], [7.386, 0.094, 10.558], [1.263, 0.933, 13.364], [5.816, 10.239, 8.382], [1.142, 0.468, 6.194], [4.758, 8.346, 13.213], [9.658, 3.0, 8.634], [3.893, 0.414, 13.066], [2.437, 2.69, 6.2], [2.775, 4.484, 13.136], [10.167, 6.987, 8.38], [7.418, 5.905, 11.356], [3.418, 3.714, 10.744], [6.493, 10.326, 13.035], [7.506, 3.908, 5.286], [2.402, 8.949, 10.573], [5.864, 0.2, 9.949], [3.308, 9.922, 7.504], [10.101, 2.602, 12.257], [5.055, 7.336, 6.342], [1.709, 10.35, 10.046], [9.21, 7.458, 9.576], [6.467, 5.697, 10.042], [7.519, 2.118, 12.172], [0.157, 7.969, 10.32], [3.104, 5.059, 11.663], [1.452, 8.335, 6.6], [1.031, 9.946, 8.601], [1.766, 7.491, 10.106], [2.752, 1.106, 10.032], [5.306, 8.948, 6.118], [2.027, 6.131, 11.008], [6.717, 6.522, 12.673], [5.923, 6.235, 5.476], [10.247, 4.506, 8.786], [1.723, 9.815, 7.179], [6.281, 4.722, 6.048], [6.855, 5.044, 7.537], [4.933, 3.802, 6.12], [8.547, 2.899, 7.456], [9.44, 5.187, 6.383], [0.447, 2.175, 8.049], [0.943, 2.064, 6.479], [4.836, 10.209, 7.077], [2.72, 0.892, 14.086], [8.696, 3.039, 11.556], [2.426, 5.349, 19.056], [0.368, 9.14, 19.155], [0.553, 6.257, 24.65], [0.548, 8.699, 24.712], [9.303, 2.311, 24.289], [2.299, 6.306, 22.691], [4.049, 6.256, 24.649], [2.3, 1.059, 22.707], [2.299, 7.552, 24.28], [4.034, 3.958, 19.273], [2.401, 2.684, 18.825], [9.3, 9.031, 22.898], [4.08, 7.656, 20.825], [5.802, 2.311, 24.289], [4.085, 10.4, 21.094], [5.752, 1.388, 20.681], [3.811, 4.642, 17.057], [2.2, 6.669, 20.63], [5.797, 6.31, 22.691], [5.771, 0.08, 19.139], [0.552, 4.893, 23.173], [2.3, 3.777, 22.892], [7.551, 8.699, 24.714], [0.551, 3.455, 24.708], [7.494, 10.412, 21.03], [9.3, 7.555, 24.282], [9.122, 2.728, 18.999], [3.863, 8.199, 17.292], [7.572, 7.72, 20.768], [7.474, 2.476, 20.814], [4.714, 0.871, 16.741], [9.232, 6.553, 20.58], [4.05, 10.145, 23.19], [9.213, 10.431, 19.14], [9.303, 6.307, 22.695], [3.69, 4.315, 14.887], [7.552, 10.147, 23.192], [5.802, 3.781, 22.894], [7.552, 1.013, 24.666], [2.301, 2.308, 24.29], [0.55, 10.145, 23.19], [9.304, 3.777, 22.89], [7.554, 4.893, 23.171], [0.554, 1.012, 24.666], [4.048, 8.697, 24.71], [9.274, 1.353, 20.565], [4.052, 1.011, 24.665], [5.801, 2.666, 18.829], [4.07, 5.131, 21.008], [9.096, 5.365, 18.902], [4.053, 2.509, 20.777], [5.802, 9.035, 22.902], [7.554, 3.456, 24.704], [5.801, 1.063, 22.707], [5.8, 7.553, 24.28], [5.7, 5.303, 18.992], [7.51, 9.232, 19.298], [1.001, 9.818, 17.361], [4.05, 4.893, 23.173], [2.299, 9.032, 22.899], [7.51, 5.128, 20.967], [9.301, 1.058, 22.709], [0.675, 10.365, 20.855], [7.549, 6.258, 24.644], [0.34, 7.692, 20.717], [2.353, 1.295, 20.561], [0.511, 5.221, 21.019], [5.834, 7.956, 18.994], [4.05, 3.454, 24.706], [7.501, 3.9, 19.258], [4.059, 9.074, 19.308], [5.788, 6.575, 20.605], [0.472, 3.888, 19.246], [9.13, 7.89, 18.675], [1.953, 5.479, 17.123], [7.282, 2.076, 16.63], [0.567, 2.344, 20.757], [7.091, 10.035, 17.248], [5.598, 3.663, 14.991], [2.568, 10.269, 15.24], [5.301, 6.59, 17.027], [2.398, 6.008, 15.512], [0.946, 4.164, 17.014], [4.874, 6.152, 14.629], [7.466, 4.807, 17.064], [2.887, 0.224, 18.93], [8.317, 3.673, 14.659], [9.596, 6.482, 16.053], [2.067, 8.339, 16.131], [7.168, 3.601, 15.738], [1.096, 6.872, 17.559], [8.62, 6.49, 17.289], [2.967, 2.292, 14.938], [6.198, 0.931, 17.447], [2.433, 1.129, 17.053], [2.229, 8.274, 19.384]]}, "structure_after_r2SCAN": {"cell_angstrom": [10.5, 10.5, 30.0], "elements": "O Si O Si O O Si Si O Si O Si O O O O Si O O O O Si Si O O O Si O O O O O Si O O O O Si O O O O Si O O Si Si Si O O O Si O O Si O O O O O O Si Si O O O O O Si Si Si Si O Hf O O Hf O O O Hf Hf O O O Hf O Hf O Hf O O Hf O O O O Hf O O O O O Hf Hf O O Hf Hf O O Hf Hf O Hf O O Hf O O O O O O O O Hf O Hf O Hf O O O O O O Hf O O O Hf Hf Hf Sm O V O O O O O Sm O O O O O O O Sm V O V O V Sm O", "tags": "001110000111110001010111100110010101011101101011111100110110000000000011112222222112121111212222121111112121222222222121111222211122121211112111111111111111111111111111", "positions_angstrom": [[10.264, 2.8, 5.564], [2.263, 7.018, 7.108], [7.042, 6.925, 16.653], [7.554, 0.425, 12.125], [4.303, 5.872, 11.877], [3.798, 2.827, 8.353], [10.419, 5.594, 7.604], [8.931, 3.667, 6.073], [3.517, 6.931, 6.105], [5.073, 6.575, 13.11], [5.183, 1.63, 10.2], [3.73, 2.309, 9.869], [8.189, 4.489, 11.711], [4.965, 9.597, 10.898], [2.628, 7.058, 8.689], [5.298, 7.05, 7.929], [6.586, 6.3, 8.521], [9.045, 0.068, 12.666], [7.691, 7.498, 8.586], [8.528, 6.905, 10.95], [1.378, 5.684, 6.925], [-0.098, 0.918, 12.298], [4.93, 9.642, 12.523], [8.933, 2.588, 9.989], [0.373, 0.348, 10.877], [4.754, 1.205, 6.412], [3.985, 2.627, 6.749], [7.321, 0.014, 10.552], [1.126, 0.729, 13.298], [5.816, 10.239, 8.382], [1.142, 0.468, 6.194], [4.702, 8.172, 13.167], [9.658, 3.0, 8.634], [3.766, 0.173, 13.006], [2.437, 2.69, 6.2], [2.599, 4.336, 13.03], [10.167, 6.987, 8.38], [7.385, 5.838, 11.354], [3.332, 3.654, 10.685], [6.382, 10.233, 13.004], [7.506, 3.908, 5.286], [2.343, 8.926, 10.599], [5.805, 0.132, 9.953], [3.308, 9.922, 7.504], [10.002, 2.497, 12.28], [5.055, 7.336, 6.342], [1.65, 10.322, 10.057], [9.183, 7.428, 9.579], [6.451, 5.672, 10.026], [7.428, 2.043, 12.121], [0.114, 7.948, 10.334], [2.988, 4.971, 11.597], [1.452, 8.335, 6.6], [1.031, 9.946, 8.601], [1.724, 7.473, 10.093], [2.682, 1.077, 10.037], [5.306, 8.948, 6.118], [1.943, 6.091, 10.972], [6.631, 6.385, 12.674], [5.923, 6.235, 5.476], [10.247, 4.506, 8.786], [1.723, 9.815, 7.179], [6.281, 4.722, 6.048], [6.855, 5.044, 7.537], [4.933, 3.802, 6.12], [8.547, 2.899, 7.456], [9.44, 5.187, 6.383], [0.447, 2.175, 8.049], [0.943, 2.064, 6.479], [4.836, 10.209, 7.077], [2.568, 0.584, 14.006], [8.625, 2.967, 11.547], [2.133, 4.885, 18.949], [0.006, 8.627, 19.067], [0.172, 5.712, 24.574], [0.167, 8.154, 24.635], [8.922, 1.766, 24.212], [1.918, 5.762, 22.615], [3.668, 5.711, 24.572], [1.919, 0.514, 22.631], [1.918, 7.008, 24.204], [3.698, 3.451, 19.22], [2.072, 2.211, 18.815], [8.918, 8.486, 22.822], [3.709, 7.139, 20.738], [5.421, 1.766, 24.213], [3.698, 9.882, 21.015], [5.385, 0.854, 20.616], [3.53, 4.158, 16.963], [1.834, 6.164, 20.557], [5.416, 5.766, 22.614], [5.383, -0.432, 19.062], [0.171, 4.349, 23.097], [1.919, 3.232, 22.816], [7.17, 8.154, 24.637], [0.17, 2.911, 24.631], [7.111, 9.883, 20.945], [8.919, 7.01, 24.205], [8.708, 2.173, 18.904], [3.472, 7.818, 17.213], [7.198, 7.207, 20.685], [7.097, 1.963, 20.763], [4.325, 0.403, 16.701], [8.857, 6.049, 20.521], [3.669, 9.601, 23.113], [8.837, 9.903, 19.067], [8.922, 5.762, 22.618], [3.47, 3.966, 14.76], [7.17, 9.602, 23.115], [5.421, 3.237, 22.818], [7.171, 0.469, 24.59], [1.92, 1.764, 24.213], [0.169, 9.601, 23.114], [8.923, 3.232, 22.814], [7.173, 4.348, 23.094], [0.173, 0.467, 24.59], [3.667, 8.152, 24.633], [8.897, 0.82, 20.493], [3.671, 0.466, 24.588], [5.452, 2.13, 18.744], [3.695, 4.61, 20.941], [8.693, 4.857, 18.839], [3.71, 1.993, 20.719], [5.42, 8.49, 22.826], [7.173, 2.911, 24.628], [5.42, 0.518, 22.631], [5.419, 7.008, 24.204], [5.367, 4.775, 18.952], [7.136, 8.719, 19.197], [0.605, 9.326, 17.252], [3.669, 4.348, 23.096], [1.918, 8.487, 22.822], [7.149, 4.605, 20.917], [8.92, 0.513, 22.632], [0.294, 9.841, 20.779], [7.168, 5.714, 24.568], [-0.034, 7.182, 20.64], [1.988, 0.79, 20.502], [0.153, 4.717, 20.943], [5.457, 7.454, 18.918], [3.669, 2.909, 24.629], [7.121, 3.379, 19.219], [3.667, 8.584, 19.219], [5.418, 6.068, 20.539], [0.089, 3.398, 19.118], [8.786, 7.37, 18.6], [1.688, 4.982, 17.028], [6.864, 1.604, 16.501], [0.18, 1.813, 20.672], [6.701, 9.559, 17.19], [5.393, 3.375, 14.8], [2.314, 9.915, 15.094], [4.973, 6.177, 16.923], [2.192, 5.57, 15.445], [0.739, 3.62, 16.852], [4.673, 5.902, 14.536], [7.119, 4.34, 16.986], [2.472, -0.269, 18.854], [8.128, 3.2, 14.664], [9.28, 5.869, 15.989], [1.694, 7.896, 15.911], [6.892, 3.148, 15.645], [0.774, 6.338, 17.442], [8.288, 5.965, 17.21], [2.805, 1.982, 14.843], [5.81, 0.472, 17.381], [1.973, 0.75, 16.958], [1.852, 7.764, 19.318]]}, "notes_on_the_results": {"known_limit": "Where our DFT code holds a lanthanide's 4f shell in the core, it uses pslibrary's PAW files with an added f projector. That projector was set by agreement with VASP, so a repeat in VASP isn't wholly independent. "}, "run_times": ["melt and quench of 2 cells with the learned potential PET-MAD, 64 runs (168 atoms): 2,203 to 5,305 s each on 4 vCPUs (AMD EPYC, Intel Xeon).", "r²SCAN relaxation in our DFT code, 128 runs (168 atoms): 153 to 782 s each on 16 vCPUs (AMD EPYC, Intel Xeon).", "HSE06 single point in our DFT code, 4 runs (168 atoms): 536 to 917 s each on 16 vCPUs (AMD EPYC)."]}